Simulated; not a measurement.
{"conductor": "Ti (hcp)", "space_group": "P6_3/mmc (194)", "shape": "a free-standing (0001) film", "atoms_in_the_bare_cut's_repeat": "Ti", "nominal_thickness_nm_at_r²SCAN's_lattice": 0.23, "series": ["The (0001) films of Ti (hcp)"], "about": "The ballistic conductance counts the channels that are open along the current, with the atoms at rest. It's the most that this perfect periodic structure could pass, with ideal contacts, and isn't a resistivity: a real line conducts far less once it's longer than a mean free path, and roughness can scatter its surface's states most.", "method": "Plane-wave PAW DFT in VASP, in r²SCAN, PBEsol and RPBE, at 450 eV, with the datasets Ti_pv, about 15 Å of vacuum and no dipole correction. The structure is r²SCAN's, and in PBEsol and RPBE it's scaled evenly to that method's own bulk volume, without being relaxed again. The self-consistent run, which gives the work function, has a Gaussian smearing of 0.06 eV, and k-points that span 60 Å or more. In its fixed potential we took the bands and their slopes at 954 k-points in r²SCAN, on a mesh that is 3 times as fine near the Fermi level. Our own script then continued each level linearly across its cell of that mesh, found the chemical potential at 300 K, and averaged the number of open channels over the electrons' energies. The bulk's values are calculated likewise, along the same direction. The nominal thickness is that of a layer that holds the conductor's atoms at the bulk's mean volume for an atom. The excess energy is at 0 K, over as much of the bulk crystal as its atoms make. 1 fΩ m² is 10⁻¹⁵ Ω m², and one quantum is 77.5 µS.", "structure_found_by": "It's a flat cut through the crystal. It keeps r²SCAN's bulk lattice along its plane, in the shortest repeat. PBEsol relaxed all its atoms, both as cut and from a shaken start with no symmetry. The shaken one ended no lower, to within 3 meV, so r²SCAN then relaxed the other. Longer repeats and other packings weren't searched, so it needn't be the lowest form, and a real film might reconstruct or break up. r²SCAN's relaxation has 0.1 eV of smearing, and k-points that span 40 Å or more. With those it also tried a start with parallel moments. The cell is 0.258 eV lower with moments, so it was relaxed again with them, and the other methods start from those. Each method's final run also started from larger moments, whose state is taken, with no further relaxation, if it's over 3 meV lower. Another magnetic order may be lower still.", "tests": "Our sums gave free electrons' exact conductance within 1% in one, two and three dimensions, but they can miscount at a node or a small gap, usually upwards, unless the mesh there is very fine. Several metals' bulk conductances are within about 1% of those that a second code, our DFT code, gave by another method, and CoSi's and CuAl2's within 3%. A finer mesh moved most tested bulks' by at most about 1%. In seven films, of Cu, Ru, Mo, NiAl, MoP, CoSi and NbAs, a cutoff of 600 eV, 5 Å more vacuum, denser k-points or a finer mesh for the bands moved r²SCAN's conductance by at most 1.1%, its excess energy by 0.4% and its work function by 0.03 eV (0.7%). ", "lab_check": "The conductance hasn't been checked against measurements. The work functions missed our check, on 24 clean faces of ten elements, in films of 1.5 nm or more, against Derry, Kern and Worth's recommended values (as arXiv:1902.07811 quotes them). On average r²SCAN's were 0.28 eV (5.9%) off, PBEsol's 0.20 eV (4.2%) and RPBE's 0.41 eV (8.7%), mostly too low, where our mark was 5%. Their changes between faces were 38 to 43% off, against a mark of 35%, though about 89% had the right sign.", "doubts": ["Some of these results are doubtful; see the notes after them."], "results": {"r²SCAN": {"ballistic_conductance_along": {"[11-20]": {"in_quanta_of_2e2_over_h_per_nm_of_width": 5.04, "per_area_of_the_cross_section_per_fOhm_m2": 1.68, "the_bulk's_per_fOhm_m2": 0.612, "over_the_bulk's": 2.75, "quanta_with_the_chemical_potential_shifted_by_eV": {"-0.2": 5.15, "-0.1": 5.15, "+0.1": 4.92, "+0.2": 4.74}, "percent_in_the_up_spin": 74, "conductivity_over_the_bulk's_if_all_states_had_one_lifetime": 4.05}, "[1-100]": {"in_quanta_of_2e2_over_h_per_nm_of_width": 5.0, "per_area_of_the_cross_section_per_fOhm_m2": 1.67, "the_bulk's_per_fOhm_m2": 0.595, "over_the_bulk's": 2.81, "quanta_with_the_chemical_potential_shifted_by_eV": {"-0.2": 5.02, "-0.1": 5.09, "+0.1": 4.89, "+0.2": 4.73}, "percent_in_the_up_spin": 75, "conductivity_over_the_bulk's_if_all_states_had_one_lifetime": 4.05}}, "density_of_states_at_the_chemical_potential_per_eV_and_atom_of_the_conductor": 1.37, "the_bulk's_density_of_states": 0.801, "work_function_eV": 4.1, "excess_energy_eV_per_atom": 2.029, "excess_energy_per_nominal_surface_J_m2": 2.18, "moments_in_the_atoms'_spheres_muB": {"least": 1.49, "most": 1.49, "sum": 1.49}}, "PBEsol": {"lengths_scaled_by": 0.9885, "ballistic_conductance_along": {"[11-20]": {"in_quanta_of_2e2_over_h_per_nm_of_width": 5.59, "per_area_of_the_cross_section_per_fOhm_m2": 1.89, "the_bulk's_per_fOhm_m2": 0.653, "over_the_bulk's": 2.89, "quanta_with_the_chemical_potential_shifted_by_eV": {"-0.2": 5.35, "-0.1": 5.5, "+0.1": 6.32, "+0.2": 6.87}, "percent_in_the_up_spin": 75, "conductivity_over_the_bulk's_if_all_states_had_one_lifetime": 4.07}, "[1-100]": {"in_quanta_of_2e2_over_h_per_nm_of_width": 5.56, "per_area_of_the_cross_section_per_fOhm_m2": 1.88, "the_bulk's_per_fOhm_m2": 0.63, "over_the_bulk's": 2.98, "quanta_with_the_chemical_potential_shifted_by_eV": {"-0.2": 5.21, "-0.1": 5.42, "+0.1": 6.31, "+0.2": 6.85}, "percent_in_the_up_spin": 76, "conductivity_over_the_bulk's_if_all_states_had_one_lifetime": 4.07}}, "density_of_states_at_the_chemical_potential_per_eV_and_atom_of_the_conductor": 1.85, "the_bulk's_density_of_states": 0.924, "work_function_eV": 4.15, "excess_energy_eV_per_atom": 2.191, "excess_energy_per_nominal_surface_J_m2": 2.41, "moments_in_the_atoms'_spheres_muB": {"least": 1.39, "most": 1.39, "sum": 1.39}}, "RPBE": {"lengths_scaled_by": 1.0106, "ballistic_conductance_along": {"[11-20]": {"in_quanta_of_2e2_over_h_per_nm_of_width": 5.21, "per_area_of_the_cross_section_per_fOhm_m2": 1.72, "the_bulk's_per_fOhm_m2": 0.62, "over_the_bulk's": 2.78, "quanta_with_the_chemical_potential_shifted_by_eV": {"-0.2": 5.09, "-0.1": 5.3, "+0.1": 5.1, "+0.2": 5.16}, "percent_in_the_up_spin": 77, "conductivity_over_the_bulk's_if_all_states_had_one_lifetime": 4.07}, "[1-100]": {"in_quanta_of_2e2_over_h_per_nm_of_width": 5.16, "per_area_of_the_cross_section_per_fOhm_m2": 1.71, "the_bulk's_per_fOhm_m2": 0.601, "over_the_bulk's": 2.84, "quanta_with_the_chemical_potential_shifted_by_eV": {"-0.2": 4.96, "-0.1": 5.22, "+0.1": 5.08, "+0.2": 5.16}, "percent_in_the_up_spin": 78, "conductivity_over_the_bulk's_if_all_states_had_one_lifetime": 4.07}}, "density_of_states_at_the_chemical_potential_per_eV_and_atom_of_the_conductor": 1.6, "the_bulk's_density_of_states": 0.956, "work_function_eV": 3.97, "excess_energy_eV_per_atom": 1.878, "excess_energy_per_nominal_surface_J_m2": 1.97, "moments_in_the_atoms'_spheres_muB": {"least": 1.45, "most": 1.45, "sum": 1.45}}}, "agreement_on_the_conductance_per_area": {"[11-20]": {"range_across_methods_as_percent_of_their_mean": 12, "it_is": "above the bulk's in every method"}, "[1-100]": {"range_across_methods_as_percent_of_their_mean": 12, "it_is": "above the bulk's in every method"}}, "inside_the_film": {"about": "In r²SCAN. The shares of the conductance along [11-20] weigh each state by its projections on the atoms' spheres, which favour d orbitals.", "layers": 1, "percent_of_the_conductance_by_layer_from_the_top": [["Ti", 100.0]]}, "structure_in_r²SCAN": {"repeat_A": [[2.9357, 0.0, 0.0], [1.4679, 2.5424, 0.0]], "currents'_directions": {"[11-20]": [1.0, 0.0, 0.0], "[1-100]": [0.0, -1.0, 0.0]}, "atoms_A": [["Ti", 1.468, 0.847, 7.5]], "their_moments_muB": [1.53]}, "notes_on_the_results": {"doubts": ["It has moments in r²SCAN, unlike the bulk in these runs. r²SCAN tends to overestimate a metal's moments, so they may be too large or spurious."]}, "run_times": ["r²SCAN relaxation of a bulk crystal, in VASP, 2 runs (2 atoms): 20 to 37 s each on 16 vCPUs (Intel Xeon).", "r²SCAN bands of a bulk crystal, in VASP (2 atoms): 178 s on 16 vCPUs (AMD EPYC).", "PBEsol relaxation of a bulk crystal, in VASP, 2 runs (2 atoms): 11 to 24 s each on 16 vCPUs (AMD EPYC, Intel Xeon).", "PBEsol bands of a bulk crystal, in VASP (2 atoms): 70 s on 16 vCPUs (AMD EPYC).", "RPBE relaxation of a bulk crystal, in VASP, 2 runs (2 atoms): 8 to 22 s each on 16 vCPUs (AMD EPYC, Intel Xeon).", "RPBE bands of a bulk crystal, in VASP (2 atoms): 111 s on 16 vCPUs (Intel Xeon).", "PBEsol relaxation of a film, in VASP, 2 runs (1 atoms): 9 to 15 s each on 16 vCPUs (AMD EPYC, Intel Xeon).", "r²SCAN relaxation of a film, in VASP, 2 runs (1 atoms): 24 to 53 s each on 16 vCPUs (AMD EPYC, Intel Xeon).", "r²SCAN single point of a film, in VASP, 2 runs (1 atoms): 49 to 83 s each on 16 vCPUs (AMD EPYC).", "r²SCAN bands of a film, in VASP (1 atoms): 459 s on 16 vCPUs (Intel Xeon).", "r²SCAN single point of a bulk crystal, in VASP (2 atoms): 41 s on 16 vCPUs (AMD EPYC).", "PBEsol bands of a film, in VASP (1 atoms): 197 s on 16 vCPUs (AMD EPYC).", "PBEsol single point of a film, in VASP (1 atoms): 36 s on 16 vCPUs (AMD EPYC).", "PBEsol single point of a bulk crystal, in VASP (2 atoms): 23 s on 16 vCPUs (AMD EPYC).", "RPBE bands of a film, in VASP (1 atoms): 239 s on 16 vCPUs (AMD EPYC).", "RPBE single point of a film, in VASP (1 atoms): 35 s on 16 vCPUs (Intel Xeon).", "RPBE single point of a bulk crystal, in VASP (2 atoms): 43 s on 16 vCPUs (Intel Xeon)."]}